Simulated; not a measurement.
{"formula": "KTl2USe4", "space_group": "P2/m", "property": "altermagnetism and spin splitting", "method": {"name": "r²SCAN+rVV10", "program": "dft", "known_error": "Its classing of a given order agreed with a second analysis for all 137 antiferromagnets in our tests, so it is as sure as the calculated order and structure."}, "notes": ["These values belong to the calculated collinear order, which may well not be the real one, and another order would have others.", "The values leave out spin–orbit coupling.", "The remaining notes are on the crystal's structure and ground state.", "A partly filled 5f shell has several states in r²SCAN, and a calculation can end in one that is up to 0.1 eV per atom above the lowest, with another gap and another ranking of the magnetic orders.", "The moments on uranium are the spins alone, without the orbital moment, which opposes the spin and is usually as large or larger. The real moments on uranium, and their order, may be quite different, or they may vanish.", "r²SCAN puts the filled 5f levels of uranium too high and the empty ones too low, so the real gap may be much wider than r²SCAN's.", "The ground state's two gaps alone don't show whether spin–orbit coupling has inverted the bands.", "With spin–orbit coupling a gap in r²SCAN+rVV10 is usually too narrow, unless the bands are inverted, so it needn't be nearer the real one than the gap without.", "r²SCAN+rVV10 can choose the wrong magnetic order, or give one to a crystal that really has none."], "values": {"is_altermagnet": false, "largest_spin_moment_within_a_sphere_μB": 1.43}, "structure": {"cell": {"a": 7.682, "b": 4.265, "c": 7.85, "beta": 107.77}, "sites": [["K", "1a", 0, 0, 0], ["Tl", "1f", 0, 0.5, 0.5], ["Tl", "1g", 0.5, 0, 0.5], ["U", "1e", 0.5, 0.5, 0], ["Se", "2m", 0.2942, 0, 0.7914], ["Se", "2n", 0.2903, 0.5, 0.2163]], "relaxed_in": "r²SCAN+rVV10", "starting_structure": "a calculated one from the Alexandria database"}, "ground_state": {"method": "r²SCAN+rVV10", "program": "dft", "energy_above_hull_meV_per_atom": 45, "magnetic_order": "antiferromagnetic"}, "notes_on_the_results": {"notes": ["In the calculated order, spins are opposed in all of the U–U pairs at 4.26 Å. The real crystal's pattern can be another.", "It isn't an altermagnet, since a translation takes one spin's atoms to the other's, which makes the two spins' bands the same at every k-point. None of the orders that were searched is one."]}}